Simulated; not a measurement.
{"formula": "BaCaSbF7", "space_group": "P2_1/c", "property": "phonon spectrum", "method": {"name": "harmonic phonons by finite displacements in r²SCAN", "program": "The DFT code for the forces and phonopy 4.13 for the interpolation, with our own scripts for the force constants and sums", "known_error": "In our tests of r²SCAN on insulators without moments, the highest optical frequency at Γ, without any longitudinal shift, was typically 1.3% from the measured one (91 crystals) and the entropy at 298 K 1.2% (62), with nine in ten within about 6 and 4%, but one soft polar mode was 30% too low."}, "notes": ["The force constants are from frozen waves at 8 distinct wavevectors, on a superlattice that is at least 11 Å across.", "The LO–TO splitting is from Born charges and ε∞ found by perturbation theory with r²SCAN.", "The sums over the modes are given whether or not the crystal survives to each temperature, and leave out anharmonicity and thermal expansion.", "An instability between the calculated wavevectors could be missed, as could a weak one to a uniform strain.", "The Debye temperature is that of a Debye spectrum with the same mean frequency, and can lie far from the usual one, which rests on the sound waves.", "The dispersion's lines are in the reciprocal axes of the conventional cell, and run from Γ up to the wave that doubles the primitive cell. A point with * is interpolated, which is least sure for the lowest branches, and can make a real mode imaginary. At ζ = 0 the longitudinal modes have their shift for that direction. Only the lowest and the highest modes are listed, and … stands for the rest.", "Wavevectors q are in the reciprocal axes of the conventional cell.", "The values leave out spin–orbit coupling.", "The remaining notes are on the crystal's structure and ground state.", "The gap of a halide in r²SCAN is typically 25 to 35% too narrow, by our tests."], "structure": {"cell": {"a": 5.862, "b": 11.425, "c": 9.491, "beta": 96.08}, "sites": [["Ba", "4e", 0.2456, 0.1449, 0.0346], ["Ca", "4e", 0.2039, 0.5391, 0.1716], ["Sb", "4e", 0.289, 0.6694, 0.7769], ["F", "4e", -0.0035, 0.7152, 0.1963], ["F", "4e", 0.0001, 0.5104, 0.6521], ["F", "4e", 0.1061, 0.5789, 0.9327], ["F", "4e", 0.2781, 0.7106, 0.432], ["F", "4e", 0.3988, 0.1281, 0.5953], ["F", "4e", 0.4634, 0.0236, 0.8515], ["F", "4e", 0.4834, 0.6887, 0.2042]], "relaxed_in": "r²SCAN", "starting_structure": "a calculated one from the Alexandria database"}, "values": {"has_imaginary_modes": false, "highest_frequency_cm-1": 510, "optical_frequencies_at_gamma_cm-1": [26, 44, 49, 51, 54, 55, 63, 64, 67, 72, 73, 77, 79, 85, 86, 88, 88, 93, 96, 98, 98, 102, 103, 103, 112, 113, 121, 124, 125, 129, 131, 134, 135, 139, 140, 143, 143, 145, 152, 153, 154, 165, 167, 169, 174, 177, 179, 185, 185, 187, 189, 190, 196, 198, 199, 202, 202, 204, 209, 213, 214, 214, 216, 216, 222, 233, 237, 240, 240, 244, 246, 250, 254, 260, 263, 265, 265, 268, 269, 276, 281, 281, 281, 283, 290, 295, 296, 300, 300, 304, 305, 310, 310, 310, 315, 317, 324, 325, 330, 336, 344, 348, 349, 349, 359, 372, 373, 383, 384, 404, 408, 425, 441, 463, 465, 491, 510], "frequencies_at_zone_boundary_cm-1": {"q = (0, 1/2, 0)": [17, 17, 29, 29, 44, 44, 55, 55, 60, 60, 63, 63, 72, 72, 79, 79, 83, 83, 87, 87, 95, 95, 97, 97, 106, 106, 107, 107, 119, 119, 125, 125, 129, 129, 133, 133, 142, 142, 144, 144, 149, 149, 155, 155, 161, 161, 169, 169, 184, 184, 186, 186, 191, 191, 192, 192, 200, 200, 201, 201, 210, 210, 215, 215, 218, 218, 226, 226, 234, 234, 240, 240, 248, 248, 254, 254, 261, 261, 268, 268, 271, 271, 279, 279, 289, 289, 293, 293, 295, 295, 300, 300, 304, 304, 314, 314, 318, 318, 320, 320, 334, 334, 344, 344, 350, 350, 361, 361, 378, 378, 396, 396, 410, 410, 434, 434, 465, 465, 509, 509], "q = (0, 1/2, 1/2)": [26, 26, 46, 46, 46, 46, 49, 49, 57, 57, 68, 68, 73, 73, 77, 77, 81, 81, 85, 85, 87, 87, 100, 100, 109, 109, 112, 112, 121, 121, 127, 127, 132, 132, 133, 133, 143, 143, 143, 143, 150, 150, 153, 153, 159, 159, 168, 168, 178, 178, 184, 184, 188, 188, 191, 191, 199, 199, 205, 205, 205, 205, 211, 211, 216, 216, 227, 227, 232, 232, 239, 239, 255, 255, 261, 261, 262, 262, 271, 271, 272, 272, 275, 275, 282, 282, 288, 288, 294, 294, 300, 300, 310, 310, 310, 310, 316, 316, 318, 318, 339, 339, 342, 342, 349, 349, 355, 355, 379, 379, 396, 396, 399, 399, 433, 433, 482, 482, 507, 507], "q = (0, 0, 1/2)": [27, 27, 27, 27, 49, 49, 53, 53, 60, 60, 67, 67, 73, 73, 78, 78, 80, 80, 87, 87, 88, 88, 101, 101, 110, 110, 112, 112, 119, 119, 125, 125, 132, 132, 133, 133, 137, 137, 147, 147, 150, 150, 156, 156, 166, 166, 170, 170, 174, 174, 184, 184, 185, 185, 195, 195, 199, 199, 200, 200, 205, 205, 209, 209, 214, 214, 224, 224, 234, 234, 240, 240, 247, 247, 258, 258, 265, 265, 268, 268, 270, 270, 275, 275, 284, 284, 288, 288, 293, 293, 300, 300, 311, 311, 313, 313, 316, 316, 321, 321, 337, 337, 345, 345, 353, 353, 356, 356, 371, 371, 392, 392, 404, 404, 433, 433, 481, 481, 509, 509], "q = (1/2, 1/2, 1/2)": [37, 37, 47, 47, 53, 53, 62, 62, 64, 64, 68, 68, 68, 68, 78, 78, 87, 87, 92, 92, 94, 94, 98, 98, 108, 108, 108, 108, 115, 115, 119, 119, 129, 129, 133, 133, 145, 145, 148, 148, 151, 151, 158, 158, 163, 163, 170, 170, 171, 171, 182, 182, 190, 190, 192, 192, 197, 197, 204, 204, 208, 208, 209, 209, 218, 218, 225, 225, 236, 236, 241, 241, 250, 250, 252, 252, 256, 256, 262, 262, 273, 273, 279, 279, 288, 288, 288, 288, 294, 294, 300, 300, 309, 309, 311, 311, 316, 316, 329, 329, 338, 338, 346, 346, 357, 357, 360, 360, 383, 383, 396, 396, 403, 403, 423, 423, 480, 480, 483, 483], "q = (1/2, 0, 0)": [38, 41, 44, 50, 55, 59, 61, 62, 64, 65, 66, 67, 73, 73, 76, 78, 85, 88, 88, 88, 94, 95, 95, 96, 100, 104, 105, 114, 115, 116, 120, 120, 122, 126, 132, 140, 140, 141, 144, 148, 155, 156, 163, 164, 168, 168, 170, 172, 174, 177, 178, 180, 181, 184, 189, 193, 193, 195, 200, 204, 208, 215, 217, 217, 218, 221, 224, 227, 234, 235, 238, 244, 247, 250, 252, 254, 262, 262, 266, 268, 268, 269, 274, 275, 277, 278, 280, 287, 301, 302, 303, 306, 307, 308, 308, 313, 315, 318, 321, 325, 329, 341, 344, 345, 353, 358, 359, 372, 383, 390, 392, 397, 410, 412, 421, 432, 459, 466, 491, 492], "q = (1/2, 1/2, 0)": [39, 39, 44, 44, 56, 56, 60, 60, 61, 61, 69, 69, 75, 75, 81, 81, 85, 85, 89, 89, 90, 90, 97, 97, 107, 107, 110, 110, 117, 117, 120, 120, 127, 127, 130, 130, 139, 139, 146, 146, 155, 155, 163, 163, 167, 167, 170, 170, 176, 176, 182, 182, 186, 186, 195, 195, 199, 199, 203, 203, 205, 205, 210, 210, 218, 218, 222, 222, 233, 233, 240, 240, 249, 249, 255, 255, 258, 258, 264, 264, 274, 274, 279, 279, 281, 281, 290, 290, 290, 290, 302, 302, 309, 309, 312, 312, 320, 320, 324, 324, 332, 332, 348, 348, 354, 354, 368, 368, 385, 385, 390, 390, 409, 409, 428, 428, 462, 462, 493, 493], "q = (1/2, 0, 1/2)": [41, 41, 51, 51, 54, 54, 57, 57, 62, 62, 67, 67, 73, 73, 78, 78, 80, 80, 92, 92, 95, 95, 99, 99, 102, 102, 109, 109, 114, 114, 124, 124, 128, 128, 136, 136, 142, 142, 148, 148, 154, 154, 158, 158, 165, 165, 168, 168, 174, 174, 179, 179, 183, 183, 189, 189, 198, 198, 199, 199, 210, 210, 216, 216, 219, 219, 232, 232, 237, 237, 246, 246, 248, 248, 254, 254, 257, 257, 260, 260, 269, 269, 274, 274, 284, 284, 291, 291, 295, 295, 303, 303, 307, 307, 310, 310, 316, 316, 331, 331, 335, 335, 345, 345, 356, 356, 362, 362, 386, 386, 394, 394, 404, 404, 424, 424, 480, 480, 482, 482]}, "dispersion_cm-1": {"(ζ, 0, 0)": {"ζ = 0": [0, 0, 0, 26, 44, 49, 51, 54, 62, 63, 64, 67, 72, 77, 77, 79, 85, "…", 441, 463, 468, 491, 510], "ζ = 1/4*": [24, 27, 39, 40, 50, 55, 57, 58, 59, 63, 69, 72, 74, 75, 79, "…", 436, 461, 467, 489, 502], "ζ = 1/2": [38, 41, 44, 50, 55, 59, 61, 62, 64, 65, 66, 67, 73, 73, 76, "…", 432, 459, 466, 491, 492]}, "(0, ζ, 0)": {"ζ = 0": [0, 0, 0, 28, 44, 49, 51, 54, 55, 63, 64, 67, 72, 73, 77, 79, 85, "…", 441, 463, 465, 508, 510], "ζ = 1/4*": [8, 16, 25, 25, 42, 49, 49, 56, 57, 62, 62, 69, 70, 74, 77, "…", 439, 464, 465, 508, 509], "ζ = 1/2": [17, 17, 29, 29, 44, 44, 55, 55, 60, 60, 63, 63, 72, 72, 79, 79, 83, 83, 87, 87, 95, 95, 97, 97, 106, 106, 107, 107, 119, 119, "…", 396, 396, 410, 410, 434, 434, 465, 465, 509, 509]}, "(0, 0, ζ)": {"ζ = 0": [0, 0, 0, 26, 44, 49, 51, 54, 56, 63, 64, 67, 72, 74, 77, 79, 86, "…", 441, 463, 491, 508, 510], "ζ = 1/4*": [14, 14, 31, 31, 41, 49, 50, 54, 55, 61, 68, 71, 72, 73, 75, "…", 438, 470, 488, 508, 510], "ζ = 1/2": [27, 27, 27, 27, 49, 49, 53, 53, 61, 61, 67, 67, 73, 73, 78, 78, 80, 80, 87, 87, 88, 88, 101, 101, 110, 110, 112, 112, 119, 119, "…", 392, 392, 404, 404, 433, 433, 481, 481, 509, 509]}}, "density_of_states": {"bin_width_cm-1": 40, "percent_of_modes": [2, 11, 12, 12, 11, 11, 11, 12, 7, 5, 3, 1, 2]}, "mean_frequency_cm-1": 215, "mean_frequency_by_element_cm-1": {"Ba": 92, "Ca": 222, "Sb": 158, "F": 241}, "debye_temperature_of_the_mean_frequency_K": 413, "widest_gap_cm-1": 18, "branch_groups": [{"branches": 116, "range_cm-1": [0, 441], "kinetic_energy_percent": {"F": 69, "Ba": 10, "Ca": 10}}, {"branches": 4, "range_cm-1": [459, 510], "kinetic_energy_percent": {"F": 87, "Sb": 11}}], "zero_point_energy_meV_per_atom": 40.1, "vibrational_free_energy_meV_per_atom": {"50 K": 40, "100 K": 36, "200 K": 20, "298 K": -6, "600 K": -128, "1000 K": -347}, "vibrational_entropy_J_per_K_mol_atoms": {"50 K": 3.3, "100 K": 9.7, "200 K": 21.2, "298 K": 29.7, "600 K": 46.2, "1000 K": 58.7}, "isochoric_heat_capacity_J_per_K_mol_atoms": {"50 K": 5.8, "100 K": 12.9, "200 K": 20.0, "298 K": 22.4, "600 K": 24.3, "1000 K": 24.7}, "isochoric_specific_heat_at_298_K_J_per_g_K": 0.518, "mean_on_site_force_constant_N_per_m": {"Ba": 92, "Ca": 136, "Sb": 275, "F": 78}, "rms_displacement_along_one_axis_at_298_K_Å": {"Ba": 0.122, "Ca": 0.111, "Sb": 0.105, "F": 0.145}, "rms_displacement_along_one_axis_at_0_K_Å": {"Ba": 0.042, "Ca": 0.05, "Sb": 0.038, "F": 0.071}, "rms_displacement_by_axis_at_298_K_Å": {"Ba": {"a": 0.126, "b": 0.118, "c": 0.125}, "Ca": {"a": 0.112, "b": 0.112, "c": 0.111}, "Sb": {"a": 0.1, "b": 0.102, "c": 0.114}, "F": {"a": 0.147, "b": 0.148, "c": 0.143}}}, "ground_state": {"method": "r²SCAN", "program": "dft", "energy_above_hull_meV_per_atom": 71, "magnetic_order": "none"}, "notes_on_the_results": {"notes": ["The optical frequencies at Γ are without the shift of the longitudinal modes, which takes none above the highest.", "The zone's boundary is listed only where a wave doubles the cell. The softest mode there has 40% of its kinetic energy on Ba, 27% on F and 23% on Sb."]}, "run_times": {"this_property": ["r²SCAN single point, 271 runs: from 11 s (40 atoms, 24 k-points) to 85 s (80 atoms, 12 k-points) on 16 vCPUs, summing to 3.3 h.", "r²SCAN DFPT permittivity and Born charges with their ground state (40 atoms, 20 k-points, further k-points of its own for the field's response): 22 s on 16 vCPUs (AMD EPYC).", "phonopy, phonon spectrum and thermal properties from given force constants (40 atoms): 14 s on 4 vCPUs (AMD EPYC).", "phonopy, phonon density of states from given force constants (40 atoms): 5 s on 4 vCPUs (AMD EPYC).", "phonopy, phonon dispersion from given force constants (40 atoms): 2 s on 4 vCPUs (AMD EPYC).", "Together these used 52 vCPU-hours."]}}